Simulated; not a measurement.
{"formula": "InAlIrO6", "space_group": "P-31c", "property": "magnetic ground state among collinear orders", "method": {"name": "r²SCAN", "program": "dft", "known_error": "On insulators without a U in our tests, it told rightly whether a magnet has a net moment or is an antiferromagnet in 124 of 135, missed measured ordered moments by 0.4 μB on average, and gave an order to 9 of 22 that really have none. Its competing phases and elements may have used one too. Put on one zero, their energies agreed within 0.13 meV per atom in nine of ten, but about one magnetic run in fifty ended in another state."}, "notes": ["The moments are spins alone, and a site's is that within a sphere whose radius is about 0.4 of its atom's shortest bond. That holds only a third to three quarters of a 4d or 5d ion's spin.", "The values with spin–orbit coupling rest on a further run, with no atom moved and the spins started along c. All the others leave it out.", "The magnetic orders were compared without spin–orbit coupling, which is strong on Ir, and can change which is lowest."], "caution": "Some of these results are doubtful; see the notes after them.", "structure": {"cell": {"a": 4.991, "c": 9.112}, "sites": [["In", "2b", 0, 0, 0], ["Al", "2c", "1/3", "2/3", 0.25], ["Ir", "2d", "2/3", "1/3", 0.25], ["O", "12i", 0.0054, 0.3606, 0.1373]], "relaxed_in": "r²SCAN", "starting_structure": "a calculated one from the Alexandria database"}, "values": {"magnetic_order": "antiferromagnetic", "net_moment_μB_per_formula_unit": 0.0, "site_moments_μB": {"Ir": [1.04, -1.04], "O": [0.16, -0.16]}, "with_spin_orbit": {"sizes_of_spin_moments_μB": {"Ir": 0.97, "O": 0.15}}, "without_it_on_the_same_k_points": {"sizes_of_spin_moments_μB": {"Ir": 1.04, "O": 0.16}}, "list_of_orders": [{"order": "the ground state's order (spins opposed in 2/3 of the Ir–Ir pairs at 4.99 Å and 2/3 at 5.40 Å)", "energy_meV_per_magnetic_atom": -103}, {"order": "spins opposed in 2/3 of the Ir–Ir pairs at 4.99 Å and half at 5.40 Å", "energy_meV_per_magnetic_atom": -100}, {"order": "spins opposed in 2/3 of the Ir–Ir pairs at 4.99 Å and 1/3 at 5.40 Å", "energy_meV_per_magnetic_atom": -97}, {"order": "spins opposed in none of the Ir–Ir pairs at 4.99 Å and all at 5.40 Å", "energy_meV_per_magnetic_atom": -25}, {"order": "parallel spins", "energy_meV_per_magnetic_atom": 0}]}, "ground_state": {"method": "r²SCAN", "program": "dft", "energy_above_hull_meV_per_atom": 42}, "notes_on_the_results": {"notes": ["By their coarse meshes of k-points, the list's energies can be several meV off.", "The magnetic order is undecided, since the states that were compared may fill their orbitals differently. The values are for the one that ends lowest. Spins are opposed in 2/3 of the Ir–Ir pairs at 4.99 Å and in 2/3 at 5.39 Å. The spins form alternating (110) layers, 2.5 Å apart.", "This is the lowest state found from seven collinear starts. The list's distances and energies, per Ir, are from rougher runs with fewer k-points, on the structure relaxed from parallel spins. With the two compared states relaxed and with the full k-points, this state lies 104 meV per Ir below parallel spins. The list leaves out further states, from −12.8 up.", "This order drops a symmetry axis through the Ir ions, whose partly filled d level can then take a filling of its orbitals that parallel spins may have missed. So its difference from parallel spins may not be a coupling of the spins, and the order is in doubt.", "Without a U, the gap in r²SCAN of a compound with moments on an open d shell can be several times too narrow."]}}